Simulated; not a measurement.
{"formula": "NiCu2Ga8", "space_group": "C2/m", "property": "orbital make-up of the electronic states", "method": {"name": "r²SCAN, with Löwdin's projections of the states", "program": "our DFT code", "known_error": "In our tests on 61 crystals, our DFT code and VASP agreed within 0.05 eV on a centre and 1 point on a share nine times in ten, but another choice of orbitals often changes a share by 10 to 60% of itself, and typically moves a centre by 0.1 eV, or by 0.3 for an early metal's d and 0.7 for a metal's p."}, "notes": ["Our DFT code projects the states on free atoms' orbitals, made orthogonal by Löwdin's method, and our own script averages over energy, so counts and shares are approximate.", "A shell's centre is the mean energy of the middle 80% of its filled states, over all its element's atoms, and its marks are the means around their 10% and 90% points. Its count includes its share of the bonds, so a formally empty shell has one too.", "Energies are from the Fermi level, and states are counted down to −12 eV, or −17 for Ga 4s and Ga 4p. A shell may have gaps between its marks, so its centre is a mean and needn't be a level. Weight in a distant band can pull a mark far out, and the centre too.", "Densities of states are of both spins, and are converged to about 5%, except beside narrow peaks and in dips. Those at the Fermi level are averaged over about 0.1 eV, so beside a steep edge they take in its tail.", "The rest of the states lies in shells that aren't named, such as most elements' outer s, or in no orbital, as between the atoms. Most metals' empty p shells aren't projected on, so their neighbours' counts and shares take in part of that weight."], "structure": {"cell": {"a": 17.371, "b": 3.88, "c": 5.223, "beta": 104.21}, "sites": [["Ni", "2a", 0, 0, 0], ["Cu", "4i", 0.3275, 0, 0.3126], ["Ga", "4i", 0.1002, 0, 0.4079], ["Ga", "4i", 0.1404, 0, 0.951], ["Ga", "4i", 0.2781, 0, 0.7298], ["Ga", "4i", 0.4734, 0, 0.2447]], "relaxed_in": "r²SCAN", "starting_structure": "a calculated one from the Alexandria database"}, "values": {"filled_shells": {"Ni 3d": {"electrons_per_atom": 8.9, "centre_eV": -2.52, "lower_mark_eV": -3.8, "upper_mark_eV": -1.4}, "Cu 3d": {"electrons_per_atom": 9.7, "centre_eV": -3.85, "lower_mark_eV": -4.8, "upper_mark_eV": -2.9}, "Ga 4s": {"electrons_per_atom": 1.2, "centre_eV": -6.25, "lower_mark_eV": -10.3, "upper_mark_eV": -1.5}, "Ga 4p": {"electrons_per_atom": 2.1, "centre_eV": -4.29, "lower_mark_eV": -9.2, "upper_mark_eV": -0.8}}, "states_at_the_fermi_level_per_eV_per_atom": 0.35, "mean_states_per_eV_per_atom_in_ranges_from_the_fermi_level": {"−1.5 to 0 eV": 0.33, "−0.3 to 0 eV": 0.31, "0 to 0.3 eV": 0.34, "0 to 1.5 eV": 0.34}, "shares_at_the_fermi_level_percent": {"Ga 4p": 53, "Ga 4s": 24, "Ni 3d": 11, "Cu 3d": 6, "the rest": 7}, "states_at_the_fermi_level_per_eV_per_atom_of_its_element": {"Ni 3d": 0.42, "Cu 3d": 0.11, "Ga 4s": 0.11, "Ga 4p": 0.25}}, "ground_state": {"method": "r²SCAN", "program": "our DFT code", "energy_above_hull_meV_per_atom": 112, "magnetic_order": "none"}, "notes_on_the_results": {"notes": ["Within 1.5 eV of the Fermi level the density of states, per eV and atom and averaged over about 0.1 eV, is highest (0.40) at the lower end of that range. Within 1.5 eV of the Fermi level it is lowest (0.29) at −0.35 eV."]}, "run_times": {"this_property": ["Our DFT code, r²SCAN single point with density of states (11 atoms, 567 k-points, 3,757-point k-mesh for the density of states): 1.9 min on 16 vCPUs (Intel Xeon)."]}}